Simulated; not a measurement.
{"formula": "Mn2OCl2", "space_group": "Fddd", "property": "magnetic ground state among collinear orders", "method": {"name": "r²SCAN+U (U = 1.7 eV on Mn)", "program": "dft", "known_error": "On oxides and halides with a U in our tests, it told rightly whether a magnet has a net moment or is an antiferromagnet in 158 of 184, missed measured ordered moments by 0.3 μB on average, and gave an order to 10 of 11 that really have none. Its competing phases and elements may have used any of our builds. Put on one zero, their energies agreed within 0.13 meV per atom in nine of ten, but about one magnetic run in fifty ended in another state."}, "notes": ["The moments are spins alone, and a site's is that within a sphere whose radius is about 0.4 of its atom's shortest bond.", "In our tests on five chlorides and bromides, the gap in r²SCAN with a U was up to 1.5 eV too narrow."], "caution": "Some of these results are doubtful; see the notes after them.", "structure": {"origin_choice": 2, "cell": {"a": 6.385, "b": 10.309, "c": 11.116}, "sites": [["Mn", "16c", 0, 0, 0], ["O", "8a", 0.125, 0.125, 0.125], ["Cl", "16f", 0.125, 0.445, 0.125]], "relaxed_in": "r²SCAN+U (U = 1.7 eV on Mn)", "starting_structure": "a calculated one from the Alexandria database"}, "values": {"magnetic_order": "antiferromagnetic", "kind_of_order_is_decided_in_this_method": true, "net_moment_μB_per_formula_unit": 0.0, "site_moments_μB": {"Mn": [4.09, -4.09]}, "list_of_orders": [{"order": "the ground state's order (spins opposed in all of the Mn–Mn pairs at 3.07 Å, none at 3.20 Å, all at 3.81 Å, all at 4.99 Å and none at 5.56 Å)", "energy_meV_per_magnetic_atom": -59}, {"order": "spins opposed in all of the Mn–Mn pairs at 3.07 Å, half at 3.20 Å, half at 3.81 Å, half at 4.99 Å and half at 5.56 Å", "energy_meV_per_magnetic_atom": -57}, {"order": "spins opposed in all of the Mn–Mn pairs at 3.07 Å, all at 3.20 Å, none at 3.81 Å, none at 4.99 Å and all at 5.56 Å", "energy_meV_per_magnetic_atom": -54}, {"order": "spins opposed in half of the Mn–Mn pairs at 3.07 Å, all at 3.20 Å, half at 3.81 Å, half at 4.99 Å and all at 5.56 Å", "energy_meV_per_magnetic_atom": -54}, {"order": "parallel spins", "energy_meV_per_magnetic_atom": 0}]}, "ground_state": {"method": "r²SCAN+U", "program": "dft", "energy_above_hull_meV_per_atom": 59}, "notes_on_the_results": {"notes": ["By their coarse meshes of k-points, the list's energies can be several meV off.", "Spins are opposed in all of the Mn–Mn pairs at 3.03 Å and in none at 3.20 Å. The spins form alternating (010) layers, 2.6 Å apart. The pairs that Cl bridges at over 140° are Mn–Cl–Mn at 5.54 Å (157°), all parallel.", "This is the lowest state found from 11 collinear starts. The list's distances and energies, per Mn, are from rougher runs with fewer k-points, on the structure relaxed from parallel spins. With the two compared states relaxed and with the full k-points, this state lies 63 meV per Mn below parallel spins. The list leaves out further states, from −53 up."]}}